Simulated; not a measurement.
{"formula": "Ir2B3", "space_group": "P6_3/mmc", "property": "Bader charges", "method": {"name": "r²SCAN, with Bader's analysis of the density", "program": "our DFT code", "known_error": "In our tests on over 100 crystals, our DFT code's and VASP's mean charges of an element differed by 0.01 e in the median, and by about 0.3 e at most, in perchlorates, where our DFT code's match a calculation with all the electrons."}, "notes": ["Sites are numbered by element in the order of the structure's list, and are given only where an element's atoms differ by 0.05 e or more.", "A Bader charge is not an oxidation state: in a salt it's usually smaller, and in an alloy it also counts how the atoms share the space.", "Our own script averages the atoms' charges, and gives any maximum of the density on a bond between two like atoms of a non-metal or metalloid to those atoms.", "Electrons between the atoms, as in an electride, count as an atom's unless the density has a maximum there.", "The values leave out spin–orbit coupling."], "values": {"mean_charges_e": {"Ir": -0.44, "B": 0.29}, "charges_of_unlike_sites_e": {"B1": 0.18, "B2": 0.35}, "mean_basin_volumes_Å3": {"Ir": 15.7, "B": 6.5}}, "structure": {"cell": {"a": 3.111, "c": 12.115}, "sites": [["Ir", "4f", "1/3", "2/3", 0.6389], ["B", "2c", "1/3", "2/3", 0.25], ["B", "4f", "1/3", "2/3", 0.0392]], "relaxed_in": "r²SCAN", "starting_structure": "a calculated one from the Alexandria database"}, "ground_state": {"method": "r²SCAN", "program": "our DFT code", "energy_above_hull_meV_per_atom": 64, "magnetic_order": "none"}, "run_times": {"this_property": ["Our DFT code, r²SCAN single point with Bader charges (10 atoms, 1,024 k-points): 37 s on 4 vCPUs (AMD EPYC)."]}}